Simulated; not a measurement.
{"material": "amorphous Al₅₀La₅₀ oxynitride with 49% N", "family": "amorphous high-κ oxides", "design": {"base": "Al", "second": "La", "second_percent": 50, "third": null, "third_percent": 0, "fourth": null, "fourth_percent": 0, "nitrogen": 49}, "nominal_atomic_percent": {"Al": 22.68, "La": 22.68, "N": 26.78, "O": 27.87}, "method": "The learned potential PET-MAD-S 1.6 cooled 6 melts of about 97 atoms (starting temperature 3300 to 4000 K) at 73 to 89 K/ps, with its pressure corrected to DFT's, to 45% of their starting temperature, and then to 300 K in a few ps. r²SCAN+rVV10 then relaxed each glass's atoms and volume at 0 K. Springs kept the hot anions from pairing. So fast a quench leaves more disorder than a real glass has, and the composition may really crystallise or unmix. VASP then calculated the cells in r²SCAN+rVV10 at one k-point, without spin. A cell counts as relaxed if no force is over 0.15 eV/Å. A learned potential proposes how the ions follow a strain or a field, and directions in which it slides are pinned. That can leave one cell's modulus a fifth too high. The moduli are Voigt's averages, an upper bound. Neighbours are counted within 1.32 times the cation's usual distance to its three nearest anions, and their means are over the cations. The mean bond length averages each kind of bond's median. The formation energy is from the elements' crystals and molecules, whose runs had their own cutoff and k-meshes, with no correction. The electrons' responses are plain r²SCAN's. The spectrum is of independent electrons on a finer mesh, with the empty bands raised by HSE06's shift. Tauc's line is fitted where α is 30,000 to 200,000 per cm, and no gap is given where it ends well below the cells' lowest transitions. The index is at 633 nm, from ε∞ in a finite field, with that spectrum's dispersion.", "check_against_measurements": {"summary": "Against measurements on dense films and bulk glasses of oxides and oxynitrides, this method's mean error, and its root-mean-square error in a change, were: density 1% low and 5% (45 cases); Young's modulus 18% low and 21% (29 cases); index 1% high and 3% (34 cases); dielectric constant κ 3% low and 37% (76 cases); Tauc gap 13% low and 23% (31 cases, and 1 with no value). Over amorphous materials of all sorts, they were 1% high and 2% for 50 bond lengths, and 1% high and 13% for 53 coordination numbers. No formation energy or thermal conductivity was compared.", "properties": {"density": {"bar": "met", "least_change_taken_as_resolved": "12%"}, "Young's modulus": {"bar": "missed, with an error in a change of 21% (23% among films), against a bar of 11% and 64% for predicting no change", "least_change_taken_as_resolved": "26%"}, "refractive index": {"bar": "missed, with an error in a change of 4.1% among films, against a bar of 3.5% and 19% for predicting no change", "least_change_taken_as_resolved": "7%"}, "dielectric constant κ": {"bar": "missed, with an error in a change of 37% (45% among films), against a bar of 15% and 90% for predicting no change", "least_change_taken_as_resolved": "57%"}, "Tauc gap": {"bar": "missed, with an error in a change of 23%, against a bar of 9% and 39% for predicting no change", "least_change_taken_as_resolved": "26%"}, "mean bond length": {"bar": "missed, with an error in a change of 2.7% among films, against a bar of 2% and 22% for predicting no change", "least_change_taken_as_resolved": "4%"}, "mean coordination number": {"bar": "missed, with an error in a change of 13% (15% among films), against a bar of 10% and 69% for predicting no change", "least_change_taken_as_resolved": "17%"}}}, "known_limit": "In the comparison with measurements, five of nine films with much La or Zr had a calculated κ of 1.6 to 1.8 times the measured one, though two of LaLuO₃ had a third too little. So a rise in κ that comes from adding either may not be real.", "density_g_per_cm3": {"mean": 5.088, "standard_error": 0.038, "cells": 6}, "youngs_modulus_gpa": {"mean": 96.127, "standard_error": 2.586, "cells": 6}, "refractive_index": {"mean": 2.215, "standard_error": 0.013, "cells": 4}, "static_dielectric_constant": {"mean": 20.697, "standard_error": 0.757, "cells": 4}, "tauc_gap_ev": {"mean": 3.394, "standard_error": 0.071, "cells": 4}, "mean_coordination": {"mean": 5.045, "standard_error": 0.055, "cells": 6}, "mean_bond_length_angstrom": {"mean": 2.25, "standard_error": 0.01, "cells": 6}, "formation_energy_ev_per_atom": {"mean": -2.426, "standard_error": 0.003, "cells": 6}, "reuss_lower_bound_on_youngs_modulus_gpa": 77.574, "neighbours": {"Al": {"N": {"number": 2.523, "median_distance_angstrom": 1.872}, "O": {"number": 1.492, "median_distance_angstrom": 1.801}}, "La": {"N": {"number": 2.735, "median_distance_angstrom": 2.557}, "O": {"number": 3.341, "median_distance_angstrom": 2.485}}, "N": {"Al": {"number": 2.135, "median_distance_angstrom": 1.872}, "La": {"number": 2.314, "median_distance_angstrom": 2.557}}, "O": {"Al": {"number": 1.216, "median_distance_angstrom": 1.801}, "La": {"number": 2.722, "median_distance_angstrom": 2.485}}}, "spectrum": {"note": "Near and below the gap it includes the defect states that so fast a quench leaves.", "photon_energy_ev": [2.4, 2.9, 3.4, 3.9, 4.4, 4.9, 5.4, 5.9, 6.4], "epsilon_2": [0.0, 0.0, 0.07, 0.4, 1.243, 2.275, 3.361, 4.167, 4.5]}, "notes_on_the_results": {"remarks": ["HSE06's highest filled and lowest empty levels at Γ, which may be a defect's, lie 3.18, 3.04, 3.32, 3.17 eV apart in the cells. It puts the six levels on each side of the gap 0.84 eV further apart, on average, than r²SCAN does.", "Tauc's line is fitted to the cells' mean r²SCAN spectrum of independent electrons, raised by that much, where α is 30,000 to 200,000 cm⁻¹. α first reaches 10,000 cm⁻¹ at 3.60 eV and 100,000 cm⁻¹ at 4.40 eV.", "The cells' own indices are 2.195, 2.196, 2.221, 2.249, and those cells' mean density is 5.115 g/cm³."]}, "run_times": ["melt and quench on the learned potential PET-MAD-S 1.6 (with VASP's single points, to correct its pressure), 6 runs (97 atoms): 6,825 to 7,564 s each on 4 vCPUs (AMD EPYC).", "r²SCAN+rVV10 relaxation in VASP, 6 runs (97 atoms): 660 to 1,174 s each on 16 vCPUs (AMD EPYC).", "r²SCAN response to a field in VASP, 4 runs (97 atoms): 1,922 to 3,266 s each on 16 vCPUs (AMD EPYC).", "r²SCAN+rVV10 force constants in VASP, 4 runs (97 atoms): 885 to 1,158 s each on 16 vCPUs (AMD EPYC).", "r²SCAN+rVV10 elastic constants in VASP, 6 runs (97 atoms): 1,541 to 1,869 s each on 16 vCPUs (AMD EPYC).", "HSE06 levels in VASP, 4 runs (97 atoms): 228 to 655 s each on 16 vCPUs (AMD EPYC).", "r²SCAN optical spectrum in VASP, 4 runs (97 atoms): 795 to 1,279 s each on 16 vCPUs (AMD EPYC)."]}